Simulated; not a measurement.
{"formula": "LaMg10Zn2", "space_group": "Fmmm", "property": "plasma frequency and Fermi velocity", "method": {"name": "r²SCAN", "program": "The DFT code and BoltzTraP2 26.3.1", "known_error": "In our tests on 28 metals, its plasma frequencies missed the measured ones by 13% in the median and were mostly too high, most of all in the magnets Fe and FeSn, at 1.7 and 2.6 times the measured."}, "notes": ["BoltzTraP2 interpolated the bands from 2385 irreducible k-points. The sums over the Fermi surface are at 300 K, without spin–orbit coupling. The plasma frequency is Drude's, unscreened. All electrons are taken to have one mean free path λ, which isn't calculated. Correlations that make electrons heavier are left out."], "structure": {"cell": {"a": 5.709, "b": 14.207, "c": 14.254}, "sites": [["La", "4a", 0, 0, 0], ["Mg", "8d", 0.25, 0, 0.25], ["Mg", "16m", 0, 0.1125, 0.3966], ["Mg", "16m", 0, 0.1805, 0.1691], ["Zn", "8e", 0.25, 0.25, 0]], "relaxed_in": "r²SCAN", "starting_structure": "a calculated one from the Alexandria database"}, "values": {"plasma_frequency_eV": 4.18, "rms_fermi_velocity_1e5_m_per_s": 6.82, "resistivity_times_mean_free_path_1e-16_ohm_m2": 20.8, "lowest_plasma_frequency_eV": 3.39, "highest_plasma_frequency_eV": 5.3, "resistivity_times_mean_free_path_along_best_axis_1e-16_ohm_m2": 14.0, "resistivity_times_mean_free_path_along_worst_axis_1e-16_ohm_m2": 29.6}, "ground_state": {"method": "r²SCAN", "program": "dft", "energy_above_hull_meV_per_atom": 7, "magnetic_order": "none"}, "notes_on_the_results": {"notes": ["The plasma frequency is 5.30 eV along a, 3.57 along c and 3.39 along b, with a root mean square of 4.18. On their own k-mesh, these sums have 0.32 states per eV and atom at the Fermi level.", "The resistivity times λ is 14.0 × 10⁻¹⁶ Ω m² along a, 25.8 along c and 29.6 along b, with a harmonic mean of 20.8."]}, "run_times": {"this_property": ["r²SCAN single point with band energies, 9 runs (13 atoms, 160 k-points): from 10 s (bands at 57 k-points) to 86 s (bands at 2,385 k-points) on 16 vCPUs (AMD EPYC), summing to 4.2 min.", "BoltzTraP2, band interpolation and Boltzmann transport, 5 runs (13 atoms): from 4 s (5 bands, 57 irreducible k-points) to 33 s (6 bands, 2,385 irreducible k-points) on 4 vCPUs (AMD EPYC), summing to 54 s.", "Together these used 71 vCPU-minutes."]}}